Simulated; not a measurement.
{"material": "amorphous Si₀.₈Ga₀.₂O₁.₉ on GaN", "family": "amorphous insulators on GaN and silicon carbide", "design": {"channel": "GaN", "host": "Si", "guest": "Ga", "share": 0.2, "nitrogen": 0}, "what": "one periodic stack of amorphous Si₀.₈Ga₀.₂O₁.₉ and GaN(0001), with two interfaces", "formula": "Ga128H18N120O85Si32", "method": "Quenched from the melt with the learned potential PET-MAD, and partly relaxed in r²SCAN with the channel's inner planes held. The barriers use this stack's line-up, HSE06 edges for the channel, and dielectric-dependent PBE0 edges for the vibrating glass. The channel is two mirrored halves, whose backs are capped with hydrogen and face each other across a gap.", "check_against_measurements": {"summary": "Barriers for holes were compared with 18 photoemission values from three groups, mostly of simple oxides on GaN. A change of insulator within one group's values was 0.63 eV off, against 1.03 eV for predicting no change, but among the metal oxides alone it was hardly better than predicting no change. Barriers for electrons failed the same check (1.6 eV off, no better than no change), and oxynitrides, the interface's own dipole and the other properties are unchecked.", "properties": {"barrier for holes": {"bar": "missed, with an error in a change of 0.63 eV, where 0.5 was allowed and predicting no change gives 1.03", "least_change_taken_as_resolved": "0.65 eV"}}, "failed": {"barrier for electrons": "an error in a change of 1.63 eV, against a bar of 0.50 and 1.60 for predicting no change"}}, "known_limit": "Against 12 measured cases on GaN and SiC, ten of this method's conduction edges were within about 0.8 eV, as often high as low. MgO's was about 3 eV too low, and that of an oxide of Al and Ti 1.5 eV too high. So a change in the barrier for electrons between insulators was no better than predicting none.", "caveats": ["By our own rule, a cell is partly crystallised if its cations' strongest Bragg peak is over half a perfect crystal's. Glassy ones have 0.15 to 0.4 of it, and some lie between.", "The hybrid's gaps of these glasses can miss those of real films by about 2 eV either way. Silica's is 9.9 eV against a measured 8.9 (Afanas'ev and Stesmans, 2000), and MgO's barriers on GaN are 2.3 eV for holes and 0.1 for electrons, against a measured 1.2 and 2.8 (Supardan and colleagues, 2019)."], "against_photoemission": "This very pair wasn't compared. In the check's SiO₂ on GaN, the barrier for holes is within 0.1 eV of the median of 2 series of measurements (whose values span 1.2 eV). This design may miss by another amount.", "quench_ps": 13.8, "partly_crystallised": false, "strongest_bragg_peak_of_the_cations": 0.248, "barriers_ev": {"electrons": 2.857, "holes": 2.209}, "r2scan_gap_at_one_k_point_ev": 2.387, "largest_force_left_ev_angstrom": 0.025, "structure_from_learned_potential": {"lattice_angstrom": [[9.567, 5.524, 0.0], [-9.567, 5.524, 0.0], [0.0, 0.0, 48.25]], "sites_fractional": [["Ga", 0.0108, 0.5081, 0.5819], ["Ga", 0.1689, 0.8387, 0.5804], ["Ga", 0.9949, 0.003, 0.5795], ["Ga", 0.1664, 0.3392, 0.5804], ["Ga", 0.3356, 0.6758, 0.5822], ["Ga", 0.3232, 0.1644, 0.5835], ["Ga", 0.4997, 0.5031, 0.5811], ["Ga", 0.6675, 0.8356, 0.579], ["Ga", 0.5061, 0.0054, 0.5807], ["Ga", 0.6694, 0.3406, 0.5841], ["Ga", 0.8359, 0.6738, 0.5799], ["Ga", 0.8402, 0.1687, 0.5805], ["N", 0.1724, 0.6745, 0.5674], ["N", 0.3376, 0.0062, 0.5688], ["N", 0.163, 0.1691, 0.5677], ["N", 0.3358, 0.5085, 0.5691], ["N", 0.5004, 0.8349, 0.5676], ["N", 0.4966, 0.3306, 0.5702], ["N", 0.6674, 0.6668, 0.5669], ["N", 0.831, 0.9999, 0.5656], ["N", 0.6736, 0.1768, 0.5697], ["N", 0.8384, 0.5056, 0.5701], ["N", 0.0009, 0.8375, 0.5674], ["N", 0.001, 0.3404, 0.567], ["Ga", 0.1676, 0.6674, 0.5275], ["Ga", 0.3341, 0.0013, 0.5281], ["Ga", 0.1665, 0.167, 0.5276], ["Ga", 0.3338, 0.5017, 0.528], ["Ga", 0.4994, 0.8328, 0.5274], ["Ga", 0.4993, 0.3322, 0.5288], ["Ga", 0.6667, 0.6665, 0.5271], ["Ga", 0.8333, 0.0001, 0.5264], ["Ga", 0.6682, 0.1688, 0.5284], ["Ga", 0.8343, 0.5002, 0.5284], ["Ga", 0.0, 0.8337, 0.5272], ["Ga", 0.0001, 0.3343, 0.5274], ["N", 0.0, 0.5, 0.5144], ["N", 0.1667, 0.8333, 0.5144], ["N", 0.0, 0.0, 0.5144], ["N", 0.1667, 0.3333, 0.5144], ["N", 0.3333, 0.6667, 0.5144], ["N", 0.3333, 0.1667, 0.5144], ["N", 0.5, 0.5, 0.5144], ["N", 0.6667, 0.8333, 0.5144], ["N", 0.5, 0.0, 0.5144], ["N", 0.6667, 0.3333, 0.5144], ["N", 0.8333, 0.6667, 0.5144], ["N", 0.8333, 0.1667, 0.5144], ["Ga", 0.0, 0.5, 0.4738], ["Ga", 0.1667, 0.8333, 0.4738], ["Ga", 0.0, 0.0, 0.4738], ["Ga", 0.1667, 0.3333, 0.4738], ["Ga", 0.3333, 0.6667, 0.4738], ["Ga", 0.3333, 0.1667, 0.4738], ["Ga", 0.5, 0.5, 0.4738], ["Ga", 0.6667, 0.8333, 0.4738], ["Ga", 0.5, 0.0, 0.4738], ["Ga", 0.6667, 0.3333, 0.4738], ["Ga", 0.8333, 0.6667, 0.4738], ["Ga", 0.8333, 0.1667, 0.4738], ["N", 0.1667, 0.6667, 0.4606], ["N", 0.3333, 1.0, 0.4606], ["N", 0.1667, 0.1667, 0.4606], ["N", 0.3333, 0.5, 0.4606], ["N", 0.5, 0.8333, 0.4606], ["N", 0.5, 0.3333, 0.4606], ["N", 0.6667, 0.6667, 0.4606], ["N", 0.8333, 1.0, 0.4606], ["N", 0.6667, 0.1667, 0.4606], ["N", 0.8333, 0.5, 0.4606], ["N", 0.0, 0.8333, 0.4606], ["N", 1.0, 0.3333, 0.4606], ["Ga", 0.1667, 0.6667, 0.42], ["Ga", 0.3333, 1.0, 0.42], ["Ga", 0.1667, 0.1667, 0.42], ["Ga", 0.3333, 0.5, 0.42], ["Ga", 0.5, 0.8333, 0.42], ["Ga", 0.5, 0.3333, 0.42], ["Ga", 0.6667, 0.6667, 0.42], ["Ga", 0.8333, 1.0, 0.42], ["Ga", 0.6667, 0.1667, 0.42], ["Ga", 0.8333, 0.5, 0.42], ["Ga", 0.0, 0.8333, 0.42], ["Ga", 1.0, 0.3333, 0.42], ["N", 0.0, 0.5, 0.4068], ["N", 0.1667, 0.8333, 0.4068], ["N", 0.0, 0.0, 0.4068], ["N", 0.1667, 0.3333, 0.4068], ["N", 0.3333, 0.6667, 0.4068], ["N", 0.3333, 0.1667, 0.4068], ["N", 0.5, 0.5, 0.4068], ["N", 0.6667, 0.8333, 0.4068], ["N", 0.5, 0.0, 0.4068], ["N", 0.6667, 0.3333, 0.4068], ["N", 0.8333, 0.6667, 0.4068], ["N", 0.8333, 0.1667, 0.4068], ["Ga", 0.0, 0.5, 0.3662], ["Ga", 0.1667, 0.8333, 0.3662], ["Ga", 0.0, 0.0, 0.3662], ["Ga", 0.1667, 0.3333, 0.3662], ["Ga", 0.3333, 0.6667, 0.3662], ["Ga", 0.3333, 0.1667, 0.3662], ["Ga", 0.5, 0.5, 0.3662], ["Ga", 0.6667, 0.8333, 0.3662], ["Ga", 0.5, 0.0, 0.3662], ["Ga", 0.6667, 0.3333, 0.3662], ["Ga", 0.8333, 0.6667, 0.3662], ["Ga", 0.8333, 0.1667, 0.3662], ["N", 0.1667, 0.6667, 0.3529], ["N", 0.3333, 1.0, 0.3529], ["N", 0.1667, 0.1667, 0.3529], ["N", 0.3333, 0.5, 0.3529], ["N", 0.5, 0.8333, 0.3529], ["N", 0.5, 0.3333, 0.3529], ["N", 0.6667, 0.6667, 0.3529], ["N", 0.8333, 1.0, 0.3529], ["N", 0.6667, 0.1667, 0.3529], ["N", 0.8333, 0.5, 0.3529], ["N", 0.0, 0.8333, 0.3529], ["N", 1.0, 0.3333, 0.3529], ["H", 0.3333, 1.0, 0.3318], ["H", 0.1667, 0.1667, 0.3318], ["H", 0.3333, 0.5, 0.3318], ["H", 0.5, 0.8333, 0.3318], ["H", 0.6667, 0.6667, 0.3318], ["H", 0.6667, 0.1667, 0.3318], ["H", 0.8333, 0.5, 0.3318], ["H", 0.0, 0.8333, 0.3318], ["H", 1.0, 0.3333, 0.3318], ["Ga", 0.0026, 0.497, 0.9999], ["Ga", 0.1739, 0.8338, 0.9994], ["Ga", 0.9972, 0.9906, 0.9998], ["Ga", 0.1628, 0.3297, 0.0034], ["Ga", 0.3279, 0.661, 0.0002], ["Ga", 0.3299, 0.1655, 0.9975], ["Ga", 0.5023, 0.4961, 0.9989], ["Ga", 0.6611, 0.827, 0.0003], ["Ga", 0.4968, 0.9947, 0.0068], ["Ga", 0.6619, 0.3222, 0.997], ["Ga", 0.8357, 0.6673, 0.9997], ["Ga", 0.8314, 0.1603, 0.0002], ["N", 0.1663, 0.6636, 0.014], ["N", 0.3365, 0.0035, 0.0144], ["N", 0.1623, 0.1627, 0.0134], ["N", 0.3341, 0.4975, 0.0132], ["N", 0.4925, 0.8263, 0.0144], ["N", 0.5035, 0.3306, 0.0121], ["N", 0.6683, 0.6646, 0.0137], ["N", 0.8293, 0.9932, 0.0129], ["N", 0.665, 0.163, 0.0135], ["N", 0.8297, 0.4922, 0.0101], ["N", 0.005, 0.8301, 0.0139], ["N", 0.9942, 0.3276, 0.0143], ["Ga", 0.167, 0.6668, 0.054], ["Ga", 0.3321, 0.0008, 0.0545], ["Ga", 0.1663, 0.1653, 0.0537], ["Ga", 0.3345, 0.5002, 0.0539], ["Ga", 0.4991, 0.8312, 0.0549], ["Ga", 0.5007, 0.3328, 0.0528], ["Ga", 0.6672, 0.6663, 0.0536], ["Ga", 0.8332, 0.999, 0.0535], ["Ga", 0.6679, 0.1683, 0.0544], ["Ga", 0.8326, 0.499, 0.0526], ["Ga", 0.001, 0.8332, 0.0537], ["Ga", 0.999, 0.3328, 0.0543], ["N", 0.0, 0.5, 0.0671], ["N", 0.1667, 0.8333, 0.0671], ["N", 0.0, 0.0, 0.0671], ["N", 0.1667, 0.3333, 0.0671], ["N", 0.3333, 0.6667, 0.0671], ["N", 0.3333, 0.1667, 0.0671], ["N", 0.5, 0.5, 0.0671], ["N", 0.6667, 0.8333, 0.0671], ["N", 0.5, 0.0, 0.0671], ["N", 0.6667, 0.3333, 0.0671], ["N", 0.8333, 0.6667, 0.0671], ["N", 0.8333, 0.1667, 0.0671], ["Ga", 0.0, 0.5, 0.1077], ["Ga", 0.1667, 0.8333, 0.1077], ["Ga", 0.0, 0.0, 0.1077], ["Ga", 0.1667, 0.3333, 0.1077], ["Ga", 0.3333, 0.6667, 0.1077], ["Ga", 0.3333, 0.1667, 0.1077], ["Ga", 0.5, 0.5, 0.1077], ["Ga", 0.6667, 0.8333, 0.1077], ["Ga", 0.5, 0.0, 0.1077], ["Ga", 0.6667, 0.3333, 0.1077], ["Ga", 0.8333, 0.6667, 0.1077], ["Ga", 0.8333, 0.1667, 0.1077], ["N", 0.1667, 0.6667, 0.1209], ["N", 0.3333, 1.0, 0.1209], ["N", 0.1667, 0.1667, 0.1209], ["N", 0.3333, 0.5, 0.1209], ["N", 0.5, 0.8333, 0.1209], ["N", 0.5, 0.3333, 0.1209], ["N", 0.6667, 0.6667, 0.1209], ["N", 0.8333, 1.0, 0.1209], ["N", 0.6667, 0.1667, 0.1209], ["N", 0.8333, 0.5, 0.1209], ["N", 0.0, 0.8333, 0.1209], ["N", 1.0, 0.3333, 0.1209], ["Ga", 0.1667, 0.6667, 0.1615], ["Ga", 0.3333, 1.0, 0.1615], ["Ga", 0.1667, 0.1667, 0.1615], ["Ga", 0.3333, 0.5, 0.1615], ["Ga", 0.5, 0.8333, 0.1615], ["Ga", 0.5, 0.3333, 0.1615], ["Ga", 0.6667, 0.6667, 0.1615], ["Ga", 0.8333, 1.0, 0.1615], ["Ga", 0.6667, 0.1667, 0.1615], ["Ga", 0.8333, 0.5, 0.1615], ["Ga", 0.0, 0.8333, 0.1615], ["Ga", 1.0, 0.3333, 0.1615], ["N", 0.0, 0.5, 0.1747], ["N", 0.1667, 0.8333, 0.1747], ["N", 0.0, 0.0, 0.1747], ["N", 0.1667, 0.3333, 0.1747], ["N", 0.3333, 0.6667, 0.1747], ["N", 0.3333, 0.1667, 0.1747], ["N", 0.5, 0.5, 0.1747], ["N", 0.6667, 0.8333, 0.1747], ["N", 0.5, 0.0, 0.1747], ["N", 0.6667, 0.3333, 0.1747], ["N", 0.8333, 0.6667, 0.1747], ["N", 0.8333, 0.1667, 0.1747], ["Ga", 0.0, 0.5, 0.2153], ["Ga", 0.1667, 0.8333, 0.2153], ["Ga", 0.0, 0.0, 0.2153], ["Ga", 0.1667, 0.3333, 0.2153], ["Ga", 0.3333, 0.6667, 0.2153], ["Ga", 0.3333, 0.1667, 0.2153], ["Ga", 0.5, 0.5, 0.2153], ["Ga", 0.6667, 0.8333, 0.2153], ["Ga", 0.5, 0.0, 0.2153], ["Ga", 0.6667, 0.3333, 0.2153], ["Ga", 0.8333, 0.6667, 0.2153], ["Ga", 0.8333, 0.1667, 0.2153], ["N", 0.1667, 0.6667, 0.2286], ["N", 0.3333, 1.0, 0.2286], ["N", 0.1667, 0.1667, 0.2286], ["N", 0.3333, 0.5, 0.2286], ["N", 0.5, 0.8333, 0.2286], ["N", 0.5, 0.3333, 0.2286], ["N", 0.6667, 0.6667, 0.2286], ["N", 0.8333, 1.0, 0.2286], ["N", 0.6667, 0.1667, 0.2286], ["N", 0.8333, 0.5, 0.2286], ["N", 0.0, 0.8333, 0.2286], ["N", 1.0, 0.3333, 0.2286], ["H", 0.3333, 1.0, 0.2497], ["H", 0.1667, 0.1667, 0.2497], ["H", 0.3333, 0.5, 0.2497], ["H", 0.5, 0.8333, 0.2497], ["H", 0.6667, 0.6667, 0.2497], ["H", 0.6667, 0.1667, 0.2497], ["H", 0.8333, 0.5, 0.2497], ["H", 0.0, 0.8333, 0.2497], ["H", 1.0, 0.3333, 0.2497], ["O", 0.1547, 0.6298, 0.7565], ["O", 0.7973, 0.153, 0.9634], ["O", 0.6953, 0.8416, 0.6161], ["O", 0.5459, 0.6023, 0.7246], ["Si", 0.9754, 0.6865, 0.8189], ["O", 0.0823, 0.0832, 0.8164], ["Si", 0.3031, 0.7106, 0.7407], ["Si", 0.1233, 0.052, 0.6395], ["O", 0.7461, 0.798, 0.767], ["O", 0.9667, 0.99, 0.9604], ["O", 0.0599, 0.5048, 0.9643], ["O", 0.0692, 0.5267, 0.6178], ["O", 0.0815, 0.8696, 0.929], ["O", 0.3339, 0.4064, 0.7559], ["Si", 0.4649, 0.1504, 0.8022], ["O", 0.9225, 0.1805, 0.894], ["Si", 0.0291, 0.2444, 0.6343], ["Si", 0.7517, 0.7307, 0.796], ["O", 0.5263, 0.5169, 0.6185], ["O", 0.128, 0.9449, 0.6619], ["O", 0.701, 0.9, 0.8876], ["O", 0.5214, 0.2164, 0.679], ["O", 0.5504, 0.123, 0.7289], ["Si", 0.9733, 0.3484, 0.9027], ["Si", 0.68, 0.7556, 0.9011], ["O", 0.8219, 0.8566, 0.8192], ["O", 0.1687, 0.3482, 0.6176], ["Si", 0.7468, 0.0622, 0.8889], ["Ga", 0.6834, 0.3681, 0.6686], ["Si", 0.2317, 0.373, 0.7822], ["O", 0.5472, 0.8647, 0.6639], ["O", 0.3221, 0.8619, 0.7326], ["O", 0.3071, 0.4061, 0.7023], ["Si", 0.9099, 0.2987, 0.6856], ["O", 0.8123, 0.1568, 0.7565], ["O", 0.8736, 0.7105, 0.9635], ["Si", 0.8177, 0.838, 0.6323], ["O", 0.3581, 0.2653, 0.9627], ["O", 0.5446, 0.9936, 0.6167], ["Ga", 0.7074, 0.9227, 0.6822], ["Si", 0.3852, 0.0168, 0.743], ["O", 0.146, 0.3208, 0.9641], ["O", 0.9698, 0.4281, 0.8752], ["O", 0.5014, 0.3535, 0.7226], ["O", 0.6616, 0.6283, 0.8819], ["O", 0.8415, 0.1686, 0.8099], ["O", 0.5309, 0.5418, 0.9623], ["O", 0.2477, 0.8266, 0.9647], ["Ga", 0.5304, 0.4365, 0.8153], ["O", 0.5454, 0.3122, 0.7932], ["O", 0.6702, 0.0954, 0.9146], ["O", 0.0713, 0.2503, 0.7763], ["O", 0.2244, 0.2366, 0.8585], ["Si", 0.919, 0.2409, 0.7806], ["O", 0.2819, 0.6257, 0.7121], ["Ga", 0.1612, 0.1622, 0.951], ["O", 0.3406, 0.1252, 0.8237], ["Si", 0.102, 0.5453, 0.785], ["Si", 0.183, 0.6039, 0.6414], ["O", 0.779, 0.3381, 0.8356], ["O", 0.6703, 0.5234, 0.6651], ["O", 0.8622, 0.3436, 0.9248], ["Si", 0.2375, 0.1897, 0.8279], ["O", 0.1457, 0.8255, 0.6171], ["O", 0.0856, 0.6435, 0.8074], ["O", 0.9105, 0.6008, 0.8472], ["Si", 0.7255, 0.1755, 0.8295], ["O", 0.5066, 0.3724, 0.9075], ["O", 0.5282, 0.4028, 0.8516], ["O", 0.3393, 0.7192, 0.6244], ["O", 0.8545, 0.6609, 0.7965], ["O", 0.9051, 0.1445, 0.6134], ["O", 0.1718, 0.1682, 0.9149], ["O", 0.3074, 0.3313, 0.8074], ["O", 0.2193, 0.5037, 0.794], ["O", 0.8185, 0.8111, 0.92], ["O", 0.5953, 0.611, 0.8044], ["O", 0.658, 0.9039, 0.7194], ["O", 0.7116, 0.1003, 0.859], ["Si", 0.8481, 0.4493, 0.8605], ["O", 0.8157, 0.8659, 0.6648], ["Si", 0.6619, 0.5275, 0.6321], ["O", 0.3555, 0.9308, 0.6541], ["O", 0.8229, 0.3785, 0.6887], ["Si", 0.6012, 0.4576, 0.8813], ["Ga", 0.089, 0.1271, 0.8828], ["O", 0.9661, 0.9715, 0.865], ["Si", 0.4586, 0.8831, 0.6403], ["O", 0.801, 0.1315, 0.6935], ["Ga", 0.4597, 0.2442, 0.9341], ["Si", 0.2159, 0.4805, 0.6954], ["Si", 0.1891, 0.85, 0.6492], ["Si", 0.9762, 0.9391, 0.8327], ["O", 0.2561, 0.1244, 0.6195], ["O", 0.0522, 0.3733, 0.7039], ["O", 0.954, 0.4028, 0.7809], ["O", 0.0533, 0.8473, 0.8284], ["Si", 0.7352, 0.2094, 0.9402], ["O", 0.1358, 0.6937, 0.6613], ["O", 0.7359, 0.4329, 0.8834], ["O", 0.3259, 0.5995, 0.9572], ["O", 0.3917, 0.0463, 0.7753], ["O", 0.2242, 0.5169, 0.6625], ["O", 0.0752, 0.1525, 0.654], ["Si", 0.2318, 0.9393, 0.9457], ["Ga", 0.7038, 0.0853, 0.7277], ["Si", 0.1635, 0.4654, 0.9494], ["O", 0.5725, 0.1055, 0.8152], ["O", 0.9548, 0.3063, 0.6539], ["Si", 0.5005, 0.6578, 0.9499], ["O", 0.5902, 0.8056, 0.9653], ["O", 0.1284, 0.4284, 0.9167], ["Si", 0.4739, 0.2083, 0.7102], ["O", 0.6858, 0.3944, 0.6229], ["O", 0.4366, 0.7396, 0.7586], ["O", 0.3229, 0.0903, 0.7225], ["O", 0.5299, 0.6862, 0.9175], ["O", 0.1966, 0.0211, 0.9709], ["Ga", 0.5981, 0.7548, 0.7454], ["O", 0.8046, 0.6819, 0.6217], ["Si", 0.9341, 0.842, 0.9431], ["O", 0.6291, 0.2587, 0.9557], ["O", 0.9777, 0.9485, 0.6192], ["O", 0.3676, 0.0517, 0.9291], ["Si", 0.4235, 0.4457, 0.7268]]}, "structure_after_r2scan": {"lattice_angstrom": [[9.567, 5.524, 0.0], [-9.567, 5.524, 0.0], [0.0, 0.0, 48.25]], "sites_fractional": [["Ga", 0.0103, 0.5065, 0.582], ["Ga", 0.1683, 0.8371, 0.5805], ["Ga", 0.995, 0.0008, 0.5794], ["Ga", 0.1655, 0.3373, 0.5807], ["Ga", 0.335, 0.6746, 0.5825], ["Ga", 0.3227, 0.163, 0.5837], ["Ga", 0.4993, 0.5016, 0.5817], ["Ga", 0.667, 0.8343, 0.5792], ["Ga", 0.5049, 0.0041, 0.5811], ["Ga", 0.669, 0.3398, 0.5836], ["Ga", 0.8349, 0.6715, 0.5801], ["Ga", 0.8392, 0.1674, 0.5809], ["N", 0.1722, 0.6732, 0.5675], ["N", 0.3368, 0.005, 0.5689], ["N", 0.1624, 0.1676, 0.5678], ["N", 0.3352, 0.507, 0.5694], ["N", 0.5, 0.834, 0.5678], ["N", 0.4953, 0.3295, 0.57], ["N", 0.6669, 0.6654, 0.5671], ["N", 0.8315, 0.9994, 0.5659], ["N", 0.6726, 0.1748, 0.5697], ["N", 0.8393, 0.5054, 0.5697], ["N", 0.0001, 0.8356, 0.5675], ["N", 0.0004, 0.3385, 0.5672], ["Ga", 0.1677, 0.6672, 0.5276], ["Ga", 0.3341, 0.0013, 0.5282], ["Ga", 0.1665, 0.1669, 0.5276], ["Ga", 0.3339, 0.5016, 0.5283], ["Ga", 0.4993, 0.8328, 0.5275], ["Ga", 0.4989, 0.332, 0.5288], ["Ga", 0.6666, 0.6663, 0.5272], ["Ga", 0.8333, 0.0002, 0.5266], ["Ga", 0.6681, 0.1685, 0.5285], ["Ga", 0.8345, 0.5004, 0.5284], ["Ga", 0.9999, 0.8334, 0.5272], ["Ga", 1.0, 0.3341, 0.5276], ["N", 0.0, 0.5, 0.5144], ["N", 0.1667, 0.8333, 0.5144], ["N", 0.0, 0.0, 0.5144], ["N", 0.1667, 0.3333, 0.5144], ["N", 0.3333, 0.6667, 0.5144], ["N", 0.3333, 0.1667, 0.5144], ["N", 0.5, 0.5, 0.5144], ["N", 0.6667, 0.8333, 0.5144], ["N", 0.5, 0.0, 0.5144], ["N", 0.6667, 0.3333, 0.5144], ["N", 0.8333, 0.6667, 0.5144], ["N", 0.8333, 0.1667, 0.5144], ["Ga", 0.0, 0.5, 0.4738], ["Ga", 0.1667, 0.8333, 0.4738], ["Ga", 0.0, 0.0, 0.4738], ["Ga", 0.1667, 0.3333, 0.4738], ["Ga", 0.3333, 0.6667, 0.4738], ["Ga", 0.3333, 0.1667, 0.4738], ["Ga", 0.5, 0.5, 0.4738], ["Ga", 0.6667, 0.8333, 0.4738], ["Ga", 0.5, 0.0, 0.4738], ["Ga", 0.6667, 0.3333, 0.4738], ["Ga", 0.8333, 0.6667, 0.4738], ["Ga", 0.8333, 0.1667, 0.4738], ["N", 0.1667, 0.6667, 0.4606], ["N", 0.3333, 1.0, 0.4606], ["N", 0.1667, 0.1667, 0.4606], ["N", 0.3333, 0.5, 0.4606], ["N", 0.5, 0.8333, 0.4606], ["N", 0.5, 0.3333, 0.4606], ["N", 0.6667, 0.6667, 0.4606], ["N", 0.8333, 1.0, 0.4606], ["N", 0.6667, 0.1667, 0.4606], ["N", 0.8333, 0.5, 0.4606], ["N", 0.0, 0.8333, 0.4606], ["N", 1.0, 0.3333, 0.4606], ["Ga", 0.1667, 0.6667, 0.42], ["Ga", 0.3333, 1.0, 0.42], ["Ga", 0.1667, 0.1667, 0.42], ["Ga", 0.3333, 0.5, 0.42], ["Ga", 0.5, 0.8333, 0.42], ["Ga", 0.5, 0.3333, 0.42], ["Ga", 0.6667, 0.6667, 0.42], ["Ga", 0.8333, 1.0, 0.42], ["Ga", 0.6667, 0.1667, 0.42], ["Ga", 0.8333, 0.5, 0.42], ["Ga", 0.0, 0.8333, 0.42], ["Ga", 1.0, 0.3333, 0.42], ["N", 0.0, 0.5, 0.4068], ["N", 0.1667, 0.8333, 0.4068], ["N", 0.0, 0.0, 0.4068], ["N", 0.1667, 0.3333, 0.4068], ["N", 0.3333, 0.6667, 0.4068], ["N", 0.3333, 0.1667, 0.4068], ["N", 0.5, 0.5, 0.4068], ["N", 0.6667, 0.8333, 0.4068], ["N", 0.5, 0.0, 0.4068], ["N", 0.6667, 0.3333, 0.4068], ["N", 0.8333, 0.6667, 0.4068], ["N", 0.8333, 0.1667, 0.4068], ["Ga", 0.0, 0.5, 0.3662], ["Ga", 0.1667, 0.8333, 0.3662], ["Ga", 0.0, 0.0, 0.3662], ["Ga", 0.1667, 0.3333, 0.3662], ["Ga", 0.3333, 0.6667, 0.3662], ["Ga", 0.3333, 0.1667, 0.3662], ["Ga", 0.5, 0.5, 0.3662], ["Ga", 0.6667, 0.8333, 0.3662], ["Ga", 0.5, 0.0, 0.3662], ["Ga", 0.6667, 0.3333, 0.3662], ["Ga", 0.8333, 0.6667, 0.3662], ["Ga", 0.8333, 0.1667, 0.3662], ["N", 0.1667, 0.6667, 0.3529], ["N", 0.3333, 1.0, 0.3529], ["N", 0.1667, 0.1667, 0.3529], ["N", 0.3333, 0.5, 0.3529], ["N", 0.5, 0.8333, 0.3529], ["N", 0.5, 0.3333, 0.3529], ["N", 0.6667, 0.6667, 0.3529], ["N", 0.8333, 1.0, 0.3529], ["N", 0.6667, 0.1667, 0.3529], ["N", 0.8333, 0.5, 0.3529], ["N", 0.0, 0.8333, 0.3529], ["N", 1.0, 0.3333, 0.3529], ["H", 0.3333, 1.0, 0.3318], ["H", 0.1667, 0.1667, 0.3318], ["H", 0.3333, 0.5, 0.3318], ["H", 0.5, 0.8333, 0.3318], ["H", 0.6667, 0.6667, 0.3318], ["H", 0.6667, 0.1667, 0.3318], ["H", 0.8333, 0.5, 0.3318], ["H", 0.0, 0.8333, 0.3318], ["H", 1.0, 0.3333, 0.3318], ["Ga", 0.003, 0.498, 0.9999], ["Ga", 0.1745, 0.8354, 0.9994], ["Ga", 0.9966, 0.9905, 0.9996], ["Ga", 0.1628, 0.3306, 0.0031], ["Ga", 0.3283, 0.6627, 0.9998], ["Ga", 0.3295, 0.1657, 0.9973], ["Ga", 0.5018, 0.4966, 0.9991], ["Ga", 0.6608, 0.8271, 0.0002], ["Ga", 0.4968, 0.9953, 0.0061], ["Ga", 0.6609, 0.3225, 0.9969], ["Ga", 0.8354, 0.6675, 0.9998], ["Ga", 0.8309, 0.1613, 0.0001], ["N", 0.1667, 0.6648, 0.0139], ["N", 0.3369, 0.0045, 0.0144], ["N", 0.1621, 0.1631, 0.0132], ["N", 0.3337, 0.4987, 0.0131], ["N", 0.4929, 0.8273, 0.0144], ["N", 0.5027, 0.3309, 0.0122], ["N", 0.6683, 0.6651, 0.0138], ["N", 0.8293, 0.9939, 0.0128], ["N", 0.6648, 0.1637, 0.0135], ["N", 0.8299, 0.4927, 0.0102], ["N", 0.005, 0.8309, 0.0138], ["N", 0.9945, 0.3283, 0.0142], ["Ga", 0.167, 0.6669, 0.0539], ["Ga", 0.3324, 0.001, 0.0544], ["Ga", 0.1661, 0.1654, 0.0536], ["Ga", 0.3343, 0.5004, 0.0537], ["Ga", 0.4989, 0.8314, 0.0548], ["Ga", 0.5007, 0.3329, 0.0528], ["Ga", 0.6672, 0.6664, 0.0536], ["Ga", 0.8331, 0.9991, 0.0533], ["Ga", 0.6676, 0.1682, 0.0542], ["Ga", 0.8324, 0.4988, 0.0525], ["Ga", 0.0009, 0.8332, 0.0537], ["Ga", 0.999, 0.3329, 0.0542], ["N", 0.0, 0.5, 0.0671], ["N", 0.1667, 0.8333, 0.0671], ["N", 0.0, 0.0, 0.0671], ["N", 0.1667, 0.3333, 0.0671], ["N", 0.3333, 0.6667, 0.0671], ["N", 0.3333, 0.1667, 0.0671], ["N", 0.5, 0.5, 0.0671], ["N", 0.6667, 0.8333, 0.0671], ["N", 0.5, 0.0, 0.0671], ["N", 0.6667, 0.3333, 0.0671], ["N", 0.8333, 0.6667, 0.0671], ["N", 0.8333, 0.1667, 0.0671], ["Ga", 0.0, 0.5, 0.1077], ["Ga", 0.1667, 0.8333, 0.1077], ["Ga", 0.0, 0.0, 0.1077], ["Ga", 0.1667, 0.3333, 0.1077], ["Ga", 0.3333, 0.6667, 0.1077], ["Ga", 0.3333, 0.1667, 0.1077], ["Ga", 0.5, 0.5, 0.1077], ["Ga", 0.6667, 0.8333, 0.1077], ["Ga", 0.5, 0.0, 0.1077], ["Ga", 0.6667, 0.3333, 0.1077], ["Ga", 0.8333, 0.6667, 0.1077], ["Ga", 0.8333, 0.1667, 0.1077], ["N", 0.1667, 0.6667, 0.1209], ["N", 0.3333, 1.0, 0.1209], ["N", 0.1667, 0.1667, 0.1209], ["N", 0.3333, 0.5, 0.1209], ["N", 0.5, 0.8333, 0.1209], ["N", 0.5, 0.3333, 0.1209], ["N", 0.6667, 0.6667, 0.1209], ["N", 0.8333, 1.0, 0.1209], ["N", 0.6667, 0.1667, 0.1209], ["N", 0.8333, 0.5, 0.1209], ["N", 0.0, 0.8333, 0.1209], ["N", 1.0, 0.3333, 0.1209], ["Ga", 0.1667, 0.6667, 0.1615], ["Ga", 0.3333, 1.0, 0.1615], ["Ga", 0.1667, 0.1667, 0.1615], ["Ga", 0.3333, 0.5, 0.1615], ["Ga", 0.5, 0.8333, 0.1615], ["Ga", 0.5, 0.3333, 0.1615], ["Ga", 0.6667, 0.6667, 0.1615], ["Ga", 0.8333, 1.0, 0.1615], ["Ga", 0.6667, 0.1667, 0.1615], ["Ga", 0.8333, 0.5, 0.1615], ["Ga", 0.0, 0.8333, 0.1615], ["Ga", 1.0, 0.3333, 0.1615], ["N", 0.0, 0.5, 0.1747], ["N", 0.1667, 0.8333, 0.1747], ["N", 0.0, 0.0, 0.1747], ["N", 0.1667, 0.3333, 0.1747], ["N", 0.3333, 0.6667, 0.1747], ["N", 0.3333, 0.1667, 0.1747], ["N", 0.5, 0.5, 0.1747], ["N", 0.6667, 0.8333, 0.1747], ["N", 0.5, 0.0, 0.1747], ["N", 0.6667, 0.3333, 0.1747], ["N", 0.8333, 0.6667, 0.1747], ["N", 0.8333, 0.1667, 0.1747], ["Ga", 0.0, 0.5, 0.2153], ["Ga", 0.1667, 0.8333, 0.2153], ["Ga", 0.0, 0.0, 0.2153], ["Ga", 0.1667, 0.3333, 0.2153], ["Ga", 0.3333, 0.6667, 0.2153], ["Ga", 0.3333, 0.1667, 0.2153], ["Ga", 0.5, 0.5, 0.2153], ["Ga", 0.6667, 0.8333, 0.2153], ["Ga", 0.5, 0.0, 0.2153], ["Ga", 0.6667, 0.3333, 0.2153], ["Ga", 0.8333, 0.6667, 0.2153], ["Ga", 0.8333, 0.1667, 0.2153], ["N", 0.1667, 0.6667, 0.2286], ["N", 0.3333, 1.0, 0.2286], ["N", 0.1667, 0.1667, 0.2286], ["N", 0.3333, 0.5, 0.2286], ["N", 0.5, 0.8333, 0.2286], ["N", 0.5, 0.3333, 0.2286], ["N", 0.6667, 0.6667, 0.2286], ["N", 0.8333, 1.0, 0.2286], ["N", 0.6667, 0.1667, 0.2286], ["N", 0.8333, 0.5, 0.2286], ["N", 0.0, 0.8333, 0.2286], ["N", 1.0, 0.3333, 0.2286], ["H", 0.3333, 1.0, 0.2497], ["H", 0.1667, 0.1667, 0.2497], ["H", 0.3333, 0.5, 0.2497], ["H", 0.5, 0.8333, 0.2497], ["H", 0.6667, 0.6667, 0.2497], ["H", 0.6667, 0.1667, 0.2497], ["H", 0.8333, 0.5, 0.2497], ["H", 0.0, 0.8333, 0.2497], ["H", 1.0, 0.3333, 0.2497], ["O", 0.1578, 0.6194, 0.7563], ["O", 0.7969, 0.1545, 0.9634], ["O", 0.6936, 0.8396, 0.6162], ["O", 0.5527, 0.6011, 0.7261], ["Si", 0.986, 0.6931, 0.8188], ["O", 0.079, 0.0815, 0.8171], ["Si", 0.3061, 0.7063, 0.7407], ["Si", 0.1206, 0.0488, 0.6396], ["O", 0.7524, 0.804, 0.7678], ["O", 0.9661, 0.989, 0.9602], ["O", 0.0612, 0.5048, 0.9644], ["O", 0.0725, 0.5232, 0.6177], ["O", 0.0806, 0.8666, 0.9293], ["O", 0.3344, 0.4084, 0.7566], ["Si", 0.4574, 0.1396, 0.8031], ["O", 0.9205, 0.1789, 0.8949], ["Si", 0.0245, 0.2408, 0.635], ["Si", 0.7588, 0.7307, 0.796], ["O", 0.5265, 0.5132, 0.6191], ["O", 0.1258, 0.9411, 0.6618], ["O", 0.6978, 0.8986, 0.8884], ["O", 0.53, 0.2178, 0.6822], ["O", 0.5489, 0.1173, 0.7316], ["Si", 0.9703, 0.3475, 0.9027], ["Si", 0.68, 0.7541, 0.901], ["O", 0.8207, 0.8509, 0.8203], ["O", 0.164, 0.3406, 0.6179], ["Si", 0.745, 0.0609, 0.8893], ["Ga", 0.6906, 0.3766, 0.6749], ["Si", 0.2347, 0.3758, 0.7832], ["O", 0.5509, 0.8655, 0.6641], ["O", 0.319, 0.8553, 0.7327], ["O", 0.3171, 0.4059, 0.7024], ["Si", 0.9162, 0.2987, 0.6872], ["O", 0.8247, 0.1819, 0.7552], ["O", 0.8711, 0.7097, 0.9636], ["Si", 0.8149, 0.8348, 0.6326], ["O", 0.3574, 0.2644, 0.9626], ["O", 0.5378, 0.9913, 0.6172], ["Ga", 0.7102, 0.9255, 0.6829], ["Si", 0.3807, 0.0079, 0.7443], ["O", 0.1448, 0.3195, 0.9638], ["O", 0.9657, 0.4215, 0.8745], ["O", 0.5047, 0.3509, 0.7254], ["O", 0.6633, 0.6291, 0.8813], ["O", 0.8342, 0.163, 0.8092], ["O", 0.5305, 0.5396, 0.9625], ["O", 0.2514, 0.8289, 0.9649], ["Ga", 0.5305, 0.4293, 0.8147], ["O", 0.5395, 0.2999, 0.7932], ["O", 0.6684, 0.0968, 0.9146], ["O", 0.0731, 0.2558, 0.7777], ["O", 0.2218, 0.2377, 0.8587], ["Si", 0.9216, 0.2485, 0.7817], ["O", 0.289, 0.6231, 0.7122], ["Ga", 0.1607, 0.1611, 0.9509], ["O", 0.3356, 0.1202, 0.8247], ["Si", 0.112, 0.5515, 0.7866], ["Si", 0.1836, 0.6002, 0.6418], ["O", 0.7698, 0.3308, 0.8355], ["O", 0.6738, 0.5216, 0.6651], ["O", 0.8606, 0.3455, 0.9249], ["Si", 0.2348, 0.1877, 0.8285], ["O", 0.1497, 0.8255, 0.6172], ["O", 0.105, 0.6627, 0.8069], ["O", 0.9151, 0.5947, 0.8453], ["Si", 0.7198, 0.169, 0.8295], ["O", 0.509, 0.3746, 0.9073], ["O", 0.5271, 0.402, 0.8513], ["O", 0.34, 0.7174, 0.6251], ["O", 0.8701, 0.6715, 0.7955], ["O", 0.8957, 0.1441, 0.6148], ["O", 0.1725, 0.166, 0.9149], ["O", 0.3084, 0.3286, 0.8078], ["O", 0.228, 0.5085, 0.7958], ["O", 0.8185, 0.8099, 0.9198], ["O", 0.6039, 0.6034, 0.8028], ["O", 0.6615, 0.9049, 0.7203], ["O", 0.7124, 0.0976, 0.8592], ["Si", 0.8462, 0.4455, 0.8595], ["O", 0.8133, 0.8628, 0.665], ["Si", 0.6627, 0.5207, 0.632], ["O", 0.3532, 0.9244, 0.6559], ["O", 0.8343, 0.3831, 0.6922], ["Si", 0.6022, 0.4583, 0.8807], ["Ga", 0.0865, 0.1297, 0.8831], ["O", 0.962, 0.9734, 0.8658], ["Si", 0.4575, 0.8807, 0.6411], ["O", 0.8026, 0.1315, 0.6943], ["Ga", 0.4579, 0.2449, 0.9336], ["Si", 0.223, 0.4774, 0.6956], ["Si", 0.1878, 0.8459, 0.6495], ["Si", 0.9744, 0.9379, 0.8339], ["O", 0.2536, 0.1223, 0.6196], ["O", 0.0609, 0.3683, 0.7047], ["O", 0.9607, 0.4107, 0.7854], ["O", 0.055, 0.8491, 0.8309], ["Si", 0.7339, 0.2105, 0.9402], ["O", 0.1319, 0.688, 0.6611], ["O", 0.7378, 0.4357, 0.8827], ["O", 0.3256, 0.5969, 0.9567], ["O", 0.3813, 0.0319, 0.7768], ["O", 0.2271, 0.5147, 0.6629], ["O", 0.0702, 0.1472, 0.6544], ["Si", 0.2317, 0.9387, 0.9456], ["Ga", 0.7073, 0.0854, 0.7289], ["Si", 0.1629, 0.4643, 0.9491], ["O", 0.5644, 0.0943, 0.8162], ["O", 0.9577, 0.3082, 0.6552], ["Si", 0.5001, 0.6552, 0.9497], ["O", 0.5888, 0.8028, 0.9654], ["O", 0.1258, 0.4278, 0.9165], ["Si", 0.4761, 0.2048, 0.7131], ["O", 0.6888, 0.3951, 0.6211], ["O", 0.4405, 0.7404, 0.7588], ["O", 0.3227, 0.087, 0.7243], ["O", 0.5304, 0.6819, 0.9174], ["O", 0.1959, 0.0199, 0.9709], ["Ga", 0.6028, 0.755, 0.7463], ["O", 0.8033, 0.6798, 0.622], ["Si", 0.9333, 0.8406, 0.943], ["O", 0.6276, 0.2589, 0.9557], ["O", 0.975, 0.9465, 0.6193], ["O", 0.3663, 0.0528, 0.9289], ["Si", 0.4282, 0.4454, 0.7281]]}, "definitions": "The barrier for holes is the channel's valence edge less the insulator's, and that for electrons is the insulator's conduction edge less the channel's. By our own rule, the glass's valence edge passes over one filled level for every 20 anions, which in oxides usually puts it 0.2 to 0.7 eV under the highest, and with nitrogen can put it further. Its conduction edge passes over up to as many empty levels that are spread over fewer than ten atoms.", "run_times": ["r²SCAN and HSE06 on the channel's crystal (4 atoms): 11 s on 16 vCPUs (Intel Xeon).", "melt, quench and vibrations of the glass with PET-MAD, 6 runs (116 atoms): 928 to 2,333 s each on 4 vCPUs (AMD EPYC, Intel Xeon).", "r²SCAN relaxation of the glass in the DFT code, 6 runs (116 atoms): 116 to 770 s each on 16 vCPUs (AMD EPYC, Intel Xeon).", "levels of the glass in the DFT code, once with HSE06 and twice with dielectric-dependent PBE0, 6 runs (116 atoms): 387 to 1,150 s each on 16 vCPUs (AMD EPYC, Intel Xeon).", "melt and quench of the insulator on the channel with PET-MAD, 10 runs (293 atoms): 918 to 1,964 s each on 16 vCPUs (AMD EPYC, Intel Xeon).", "r²SCAN relaxation of the stack in the DFT code, 10 runs (383 atoms): 296 to 545 s each on 16 vCPUs (AMD EPYC, Intel Xeon)."]}